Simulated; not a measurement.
{"series": "On surfaces of HfO₂ that end in a halide, a metal atom takes 3 OCH₃ in exchange for the surface's halide", "what_changes": "the face or the site", "about": "These values are gathered from the members' own records, and the series may have further members that aren't given here. A pair of members is compared in the methods that have both. The methods disagree on it if two put it in opposite orders, each by more than any stated margin, and it's otherwise too close to tell if one is within that margin. Signs are counted likewise. A percentage is null where the mean size is within the margin. Agreement between methods doesn't show that they're right.", "quantities": [{"quantity": "the energy to take up the last ligand from its acid, in eV", "methods_and_checks": ["A model of a step in thermal atomic layer etching. Materials and reagents are varied systematically, so this pair needn't be a known or workable etch. Each value is the energy of its equation's right side less the left, so a large positive one is a very unfavourable step. What isn't in square brackets is a gas. Each gas is the one written molecule, though some would condense or form dimers, as those of Al and Ga do strongly. Plane-wave PAW DFT, with no zero-point terms. Learned potentials proposed the structures, r²SCAN+rVV10 converged them, and any other method is a single point on those. RPBE has no dispersion term, so can put a state that dispersion binds, as it does a large adsorbed molecule, far too high. This sort missed our check against the temperatures at which chlorosilanes and TiCl₄ begin to etch fluoride powders, which tests only an order. Over 17 cases, the energy of an atom's whole removal from one flat face in r²SCAN+rVV10 put 28 of 38 like pairs (74%) in the measured order, where the mark was 75% and chance gives 50%. Those cases rest on seven slabs, and no other ligand or sort of surface was tested. With two or more ligands on the atom, one search alone can miss a far lower form. "], "members": [{"member": "amorphous HfO₂ with 6.7 F per nm²", "note": "[Hf with 2 OCH₃] + CH₃OH → [Hf with 3 OCH₃] + HF. It starts from a rebuilt surface, 0.21 eV below the prepared one in r²SCAN+rVV10, in which the Hf atom has 5 F and 1 O as neighbours. An O and an F beside that atom have traded sites. The whole face can rebuild to a lower form. Its own record lists a doubt.", "HSE06-D3(BJ)": 0.16, "rev-vdW-DF2": 0.17, "RPBE": 0.55, "ωB97M-V": 0.16}, {"member": "chlorinated monoclinic HfO₂(-111), with 9.2 Cl per nm²", "note": "[Hf with 2 OCH₃] + CH₃OH → [Hf with 3 OCH₃] + HCl. It starts from a rebuilt surface, 0.76 eV below the prepared one in r²SCAN+rVV10, in which the Hf atom has already come out onto the surface, 3.2 Å from its site, and has 5 Cl and 1 O as neighbours. Some O and Cl have also changed sites. With 2 OCH₃, 1 of the surface's own O has changed site. That state's energy includes this, on which the methods can differ much. With 2 OCH₃, the Hf atom has moved 4.6 Å from its place in the rebuilt surface. With 3 OCH₃, 1 of the surface's own O has changed site. That state's energy includes this, on which the methods can differ much. With 3 OCH₃, the Hf atom has moved 4.2 Å from its place in the rebuilt surface. Its own record lists a doubt.", "r²SCAN+rVV10": -0.03, "HSE06-D3(BJ)": 0.07, "rev-vdW-DF2": 0.0, "RPBE": 0.31, "ωB97M-V": -0.04}, {"member": "fluorinated monoclinic HfO₂(-111), with 18.3 F per nm²", "note": "[Hf with 2 OCH₃] + CH₃OH → [Hf with 3 OCH₃] + HF. It starts from a rebuilt surface, 1.19 eV below the prepared one in r²SCAN+rVV10, in which the Hf atom has already come out onto the surface, 6.3 Å from its site, and has 6 F as neighbours. An O and an F have also traded sites 8 Å from that atom, which gives 0.2 eV of that gain. With 2 OCH₃, 1 of the surface's own O has changed site. That state's energy includes this, on which the methods can differ much. With 2 OCH₃, the Hf atom has moved 6.6 Å from its place in the rebuilt surface. With 3 OCH₃, 1 of the surface's own O has changed site. That state's energy includes this, on which the methods can differ much. With 3 OCH₃, the Hf atom has moved 6.5 Å from its place in the rebuilt surface. The whole face can rebuild to a lower form. Its own record lists a doubt.", "r²SCAN+rVV10": 0.21, "HSE06-D3(BJ)": 0.1, "rev-vdW-DF2": 0.12, "ωB97M-V": 0.18}]}, {"quantity": "the energy for the atom to leave with its ligands, in eV", "methods_and_checks": ["A model of a step in thermal atomic layer etching. Materials and reagents are varied systematically, so this pair needn't be a known or workable etch. Each value is the energy of its equation's right side less the left, so a large positive one is a very unfavourable step. What isn't in square brackets is a gas. Each gas is the one written molecule, though some would condense or form dimers, as those of Al and Ga do strongly. Plane-wave PAW DFT, with no zero-point terms. Learned potentials proposed the structures, r²SCAN+rVV10 converged them, and any other method is a single point on those. RPBE has no dispersion term, so can put a state that dispersion binds, as it does a large adsorbed molecule, far too high. This sort missed our check against the temperatures at which chlorosilanes and TiCl₄ begin to etch fluoride powders, which tests only an order. Over 17 cases, the energy of an atom's whole removal from one flat face in r²SCAN+rVV10 put 28 of 38 like pairs (74%) in the measured order, where the mark was 75% and chance gives 50%. Those cases rest on seven slabs, and no other ligand or sort of surface was tested. With two or more ligands on the atom, one search alone can miss a far lower form. "], "members": [{"member": "amorphous HfO₂ with 6.7 F per nm²", "note": "[Hf with 3 OCH₃] → [vacancy] + HfF(OCH₃)₃. It starts from a rebuilt surface, 0.21 eV below the prepared one in r²SCAN+rVV10, in which the Hf atom has 5 F and 1 O as neighbours. An O and an F beside that atom have traded sites. Around the vacancy, 1 of the surface's own O has changed site. That state's energy includes this, on which the methods can differ much. The whole face can rebuild to a lower form. Its own record lists a doubt.", "r²SCAN+rVV10": 5.41, "HSE06-D3(BJ)": 5.17, "rev-vdW-DF2": 4.51, "RPBE": 2.07, "ωB97M-V": 5.62}, {"member": "chlorinated monoclinic HfO₂(-111), with 9.2 Cl per nm²", "note": "[Hf with 3 OCH₃] → [vacancy] + HfCl(OCH₃)₃. It starts from a rebuilt surface, 0.76 eV below the prepared one in r²SCAN+rVV10, in which the Hf atom has already come out onto the surface, 3.2 Å from its site, and has 5 Cl and 1 O as neighbours. Some O and Cl have also changed sites. With 3 OCH₃, 1 of the surface's own O has changed site. That state's energy includes this, on which the methods can differ much. With 3 OCH₃, the Hf atom has moved 4.2 Å from its place in the rebuilt surface. Around the vacancy, 1 of the surface's own O has changed site. That state's energy includes this, on which the methods can differ much. Its own record lists a doubt.", "r²SCAN+rVV10": 3.33, "HSE06-D3(BJ)": 3.29, "rev-vdW-DF2": 2.7, "ωB97M-V": 3.46}, {"member": "fluorinated monoclinic HfO₂(-111), with 18.3 F per nm²", "note": "[Hf with 3 OCH₃] → [vacancy] + HfF(OCH₃)₃. It starts from a rebuilt surface, 1.19 eV below the prepared one in r²SCAN+rVV10, in which the Hf atom has already come out onto the surface, 6.3 Å from its site, and has 6 F as neighbours. An O and an F have also traded sites 8 Å from that atom, which gives 0.2 eV of that gain. With 3 OCH₃, 1 of the surface's own O has changed site. That state's energy includes this, on which the methods can differ much. With 3 OCH₃, the Hf atom has moved 6.5 Å from its place in the rebuilt surface. The whole face can rebuild to a lower form. Its own record lists a doubt.", "r²SCAN+rVV10": 3.92, "HSE06-D3(BJ)": 3.6, "rev-vdW-DF2": 3.03, "RPBE": 0.12, "ωB97M-V": 4.07}]}, {"quantity": "the energy of the whole removal from this site, in eV", "methods_and_checks": ["A model of a step in thermal atomic layer etching. Materials and reagents are varied systematically, so this pair needn't be a known or workable etch. Each value is the energy of its equation's right side less the left, so a large positive one is a very unfavourable step. What isn't in square brackets is a gas. Each gas is the one written molecule, though some would condense or form dimers, as those of Al and Ga do strongly. Plane-wave PAW DFT, with no zero-point terms. Learned potentials proposed the structures, r²SCAN+rVV10 converged them, and any other method is a single point on those. RPBE has no dispersion term, so can put a state that dispersion binds, as it does a large adsorbed molecule, far too high. This sort missed our check against the temperatures at which chlorosilanes and TiCl₄ begin to etch fluoride powders, which tests only an order. Over 17 cases, the energy of an atom's whole removal from one flat face in r²SCAN+rVV10 put 28 of 38 like pairs (74%) in the measured order, where the mark was 75% and chance gives 50%. Those cases rest on seven slabs, and no other ligand or sort of surface was tested. With two or more ligands on the atom, one search alone can miss a far lower form. "], "members": [{"member": "amorphous HfO₂ with 6.7 F per nm²", "note": "[surface] + 3 CH₃OH → [vacancy] + HfF(OCH₃)₃ + 3 HF. It starts from a rebuilt surface, 0.21 eV below the prepared one in r²SCAN+rVV10, in which the Hf atom has 5 F and 1 O as neighbours. An O and an F beside that atom have traded sites. Around the vacancy, 1 of the surface's own O has changed site. That state's energy includes this, on which the methods can differ much. The whole face can rebuild to a lower form. Its own record lists a doubt.", "r²SCAN+rVV10": 5.84, "HSE06-D3(BJ)": 5.44, "rev-vdW-DF2": 4.87, "RPBE": 3.45, "ωB97M-V": 5.9}, {"member": "chlorinated monoclinic HfO₂(-111), with 9.2 Cl per nm²", "note": "[surface] + 3 CH₃OH → [vacancy] + HfCl(OCH₃)₃ + 3 HCl. It starts from a rebuilt surface, 0.76 eV below the prepared one in r²SCAN+rVV10, in which the Hf atom has already come out onto the surface, 3.2 Å from its site, and has 5 Cl and 1 O as neighbours. Some O and Cl have also changed sites. Around the vacancy, 1 of the surface's own O has changed site. That state's energy includes this, on which the methods can differ much. Its own record lists a doubt.", "r²SCAN+rVV10": 2.89, "HSE06-D3(BJ)": 3.21, "rev-vdW-DF2": 2.33, "RPBE": 0.7, "ωB97M-V": 3.05}, {"member": "fluorinated monoclinic HfO₂(-111), with 18.3 F per nm²", "note": "[surface] + 3 CH₃OH → [vacancy] + HfF(OCH₃)₃ + 3 HF. It starts from a rebuilt surface, 1.19 eV below the prepared one in r²SCAN+rVV10, in which the Hf atom has already come out onto the surface, 6.3 Å from its site, and has 6 F as neighbours. An O and an F have also traded sites 8 Å from that atom, which gives 0.2 eV of that gain. The whole face can rebuild to a lower form. Its own record lists a doubt.", "r²SCAN+rVV10": 4.09, "HSE06-D3(BJ)": 3.77, "rev-vdW-DF2": 3.42, "RPBE": 2.5, "ωB97M-V": 4.1}], "agreement": {"margin": 0.03, "all methods but RPBE": {"on_each_member's_sign": {"agree": 3, "disagree": 0}, "on_each_pair's_order": {"agree": 3, "disagree": 0}}, "all methods": {"on_each_member's_sign": {"agree": 3, "disagree": 0}, "on_each_pair's_order": {"agree": 3, "disagree": 0}}, "HSE06-D3(BJ) against r²SCAN+rVV10": {"on_each_member's_sign": {"agree": 3, "disagree": 0}, "on_each_pair's_order": {"agree": 3, "disagree": 0}, "mean_difference": -0.133, "mean_absolute_difference_as_percent_of_the_mean_size": 8.1, "mean_absolute_difference_in_changes_between_members_as_percent_of_their_mean_size": 24.4}, "rev-vdW-DF2 against r²SCAN+rVV10": {"on_each_member's_sign": {"agree": 3, "disagree": 0}, "on_each_pair's_order": {"agree": 3, "disagree": 0}, "mean_difference": -0.733, "mean_absolute_difference_as_percent_of_the_mean_size": 17.2, "mean_absolute_difference_in_changes_between_members_as_percent_of_their_mean_size": 13.9}, "ωB97M-V against r²SCAN+rVV10": {"on_each_member's_sign": {"agree": 3, "disagree": 0}, "on_each_pair's_order": {"agree": 3, "disagree": 0}, "mean_difference": 0.0767, "mean_absolute_difference_as_percent_of_the_mean_size": 1.8, "mean_absolute_difference_in_changes_between_members_as_percent_of_their_mean_size": 5.1}, "RPBE against r²SCAN+rVV10": {"on_each_member's_sign": {"agree": 3, "disagree": 0}, "on_each_pair's_order": {"agree": 3, "disagree": 0}, "mean_difference": -2.06, "mean_absolute_difference_as_percent_of_the_mean_size": 48.1, "mean_absolute_difference_in_changes_between_members_as_percent_of_their_mean_size": 27.1}}}, {"quantity": "the energy to take up the last ligand from another reagent, in eV", "methods_and_checks": ["A model of a step in thermal atomic layer etching. Materials and reagents are varied systematically, so this pair needn't be a known or workable etch. Each value is the energy of its equation's right side less the left, so a large positive one is a very unfavourable step. What isn't in square brackets is a gas. Each gas is the one written molecule, though some would condense or form dimers, as those of Al and Ga do strongly. Plane-wave PAW DFT, with no zero-point terms. Learned potentials proposed the structures, r²SCAN+rVV10 converged them, and any other method is a single point on those. RPBE has no dispersion term, so can put a state that dispersion binds, as it does a large adsorbed molecule, far too high. This sort missed our check against the temperatures at which chlorosilanes and TiCl₄ begin to etch fluoride powders, which tests only an order. Over 17 cases, the energy of an atom's whole removal from one flat face in r²SCAN+rVV10 put 28 of 38 like pairs (74%) in the measured order, where the mark was 75% and chance gives 50%. Those cases rest on seven slabs, and no other ligand or sort of surface was tested. With two or more ligands on the atom, one search alone can miss a far lower form. "], "members": [{"member": "amorphous HfO₂ with 6.7 F per nm²", "note": "[Hf with 2 OCH₃] + Si(CH₃)₃(OCH₃) → [Hf with 3 OCH₃] + SiF(CH₃)₃. It starts from a rebuilt surface, 0.21 eV below the prepared one in r²SCAN+rVV10, in which the Hf atom has 5 F and 1 O as neighbours. An O and an F beside that atom have traded sites. The whole face can rebuild to a lower form. Its own record lists a doubt.", "r²SCAN+rVV10": -0.33, "HSE06-D3(BJ)": -0.35, "rev-vdW-DF2": -0.33, "RPBE": -0.06, "ωB97M-V": -0.36}, {"member": "fluorinated monoclinic HfO₂(-111), with 18.3 F per nm²", "note": "[Hf with 2 OCH₃] + Si(CH₃)₃(OCH₃) → [Hf with 3 OCH₃] + SiF(CH₃)₃. It starts from a rebuilt surface, 1.19 eV below the prepared one in r²SCAN+rVV10, in which the Hf atom has already come out onto the surface, 6.3 Å from its site, and has 6 F as neighbours. An O and an F have also traded sites 8 Å from that atom, which gives 0.2 eV of that gain. With 2 OCH₃, 1 of the surface's own O has changed site. That state's energy includes this, on which the methods can differ much. With 2 OCH₃, the Hf atom has moved 6.6 Å from its place in the rebuilt surface. With 3 OCH₃, 1 of the surface's own O has changed site. That state's energy includes this, on which the methods can differ much. With 3 OCH₃, the Hf atom has moved 6.5 Å from its place in the rebuilt surface. The whole face can rebuild to a lower form. Its own record lists a doubt.", "HSE06-D3(BJ)": -0.41, "rev-vdW-DF2": -0.38}]}, {"quantity": "the energy of the whole removal from this site by that reagent, in eV", "methods_and_checks": ["A model of a step in thermal atomic layer etching. Materials and reagents are varied systematically, so this pair needn't be a known or workable etch. Each value is the energy of its equation's right side less the left, so a large positive one is a very unfavourable step. What isn't in square brackets is a gas. Each gas is the one written molecule, though some would condense or form dimers, as those of Al and Ga do strongly. Plane-wave PAW DFT, with no zero-point terms. Learned potentials proposed the structures, r²SCAN+rVV10 converged them, and any other method is a single point on those. RPBE has no dispersion term, so can put a state that dispersion binds, as it does a large adsorbed molecule, far too high. This sort missed our check against the temperatures at which chlorosilanes and TiCl₄ begin to etch fluoride powders, which tests only an order. Over 17 cases, the energy of an atom's whole removal from one flat face in r²SCAN+rVV10 put 28 of 38 like pairs (74%) in the measured order, where the mark was 75% and chance gives 50%. Those cases rest on seven slabs, and no other ligand or sort of surface was tested. With two or more ligands on the atom, one search alone can miss a far lower form. "], "members": [{"member": "amorphous HfO₂ with 6.7 F per nm²", "note": "[surface] + 3 Si(CH₃)₃(OCH₃) → [vacancy] + HfF(OCH₃)₃ + 3 SiF(CH₃)₃. It starts from a rebuilt surface, 0.21 eV below the prepared one in r²SCAN+rVV10, in which the Hf atom has 5 F and 1 O as neighbours. An O and an F beside that atom have traded sites. Around the vacancy, 1 of the surface's own O has changed site. That state's energy includes this, on which the methods can differ much. The whole face can rebuild to a lower form. Its own record lists a doubt.", "r²SCAN+rVV10": 4.2, "HSE06-D3(BJ)": 3.92, "rev-vdW-DF2": 3.36, "RPBE": 1.6, "ωB97M-V": 4.35}, {"member": "fluorinated monoclinic HfO₂(-111), with 18.3 F per nm²", "note": "[surface] + 3 Si(CH₃)₃(OCH₃) → [vacancy] + HfF(OCH₃)₃ + 3 SiF(CH₃)₃. It starts from a rebuilt surface, 1.19 eV below the prepared one in r²SCAN+rVV10, in which the Hf atom has already come out onto the surface, 6.3 Å from its site, and has 6 F as neighbours. An O and an F have also traded sites 8 Å from that atom, which gives 0.2 eV of that gain. The whole face can rebuild to a lower form. Its own record lists a doubt.", "r²SCAN+rVV10": 2.45, "HSE06-D3(BJ)": 2.24, "rev-vdW-DF2": 1.91, "RPBE": 0.66, "ωB97M-V": 2.55}], "agreement": {"margin": 0.03, "all methods but RPBE": {"on_each_member's_sign": {"agree": 2, "disagree": 0}, "on_each_pair's_order": {"agree": 1, "disagree": 0}}, "all methods": {"on_each_member's_sign": {"agree": 2, "disagree": 0}, "on_each_pair's_order": {"agree": 1, "disagree": 0}}, "HSE06-D3(BJ) against r²SCAN+rVV10": {"on_each_member's_sign": {"agree": 2, "disagree": 0}, "on_each_pair's_order": {"agree": 1, "disagree": 0}, "mean_difference": -0.245, "mean_absolute_difference_as_percent_of_the_mean_size": 7.4, "mean_absolute_difference_in_changes_between_members_as_percent_of_their_mean_size": 4.0}, "rev-vdW-DF2 against r²SCAN+rVV10": {"on_each_member's_sign": {"agree": 2, "disagree": 0}, "on_each_pair's_order": {"agree": 1, "disagree": 0}, "mean_difference": -0.69, "mean_absolute_difference_as_percent_of_the_mean_size": 20.8, "mean_absolute_difference_in_changes_between_members_as_percent_of_their_mean_size": 17.1}, "ωB97M-V against r²SCAN+rVV10": {"on_each_member's_sign": {"agree": 2, "disagree": 0}, "on_each_pair's_order": {"agree": 1, "disagree": 0}, "mean_difference": 0.125, "mean_absolute_difference_as_percent_of_the_mean_size": 3.8, "mean_absolute_difference_in_changes_between_members_as_percent_of_their_mean_size": 2.9}, "RPBE against r²SCAN+rVV10": {"on_each_member's_sign": {"agree": 2, "disagree": 0}, "on_each_pair's_order": {"agree": 1, "disagree": 0}, "mean_difference": -2.2, "mean_absolute_difference_as_percent_of_the_mean_size": 66.0, "mean_absolute_difference_in_changes_between_members_as_percent_of_their_mean_size": 46.3}}}]}